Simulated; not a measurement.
{"material": "Pt₃Sn(111) on PdCoO₂(01−12) (delafossite structure)", "family": "metal films on metallic oxides", "design": {"metal": "Pt3Sn(111)", "substrate": "PdCoO2(01-12)"}, "interface": "Pt₃Sn(111) on PdCoO₂(01−12) (delafossite structure)", "metal_structure": "L1₂", "model": "A clean film on a clean face, at 0 K. It is strained to a common cell with at least six of its atoms to a layer, and never to a smaller one or a multiple of that, even where the two lattices match, so it usually meets the face at many different sites. The work of adhesion is the work to part them, or twice the metal's surface energy if that is less. The contact angle follows from it by the Young–Dupré equation.", "method": "r²SCAN+rVV10 with PAW at 450 eV, in the DFT code. The learned potential PET-MAD searched for the face's reconstruction and the film's placing, and DFT relaxed the lowest that it found, with the ceramic's lower half held and the film's outer layers rigid. There is no dipole correction. Each material's crystal and surface energy, and an insulator's band edges, were calculated once beforehand, and aren't among this design's timed runs.", "check_against_measurements": {"summary": "No measurement of wetting was found for these crystals, so the values are unchecked. On insulating oxides and halides, the same method's changes were 0.73 J/m² off, against 0.84 for predicting none.", "properties": {}}, "known_limit": "The work to part is the strained film's, while the metal's surface energy is the unstrained one. The contact angle, the cap on the work of adhesion and any interface energy therefore mix the two, and may be biased where the strain changes the film's area by over 5%, as it does in this cell. The size of that bias wasn't calculated. There is no Hubbard U, and no spin unless the metal is a magnet, so the oxide's metal ions at the cut face may be poorly described.", "warnings": ["The film is perfectly ordered, and none of its elements is let gather at a face. Its contact angle is only formal."], "work_of_adhesion_J_per_m2": 1.76, "work_to_part_J_per_m2": 1.76, "work_to_part_before_sides_relax_J_per_m2": 2.19, "work_to_part_by_PET_MAD_J_per_m2": 1.18, "given_back_as_sides_relax_J_per_m2": {"film": 0.18, "ceramic": 0.25}, "contact_angle_degrees": 88, "metal_surface_energy_J_per_m2": 1.71, "ceramic_surface_energy_mean_of_both_faces_J_per_m2": 1.72, "first_layer_above_highest_ceramic_atom_angstrom": 1.99, "first_layer_to_nearest_ceramic_atom": {"Pt–O": {"least_angstrom": 2.12, "mean_angstrom": 2.75, "film_atoms": 12, "film_atoms_near_the_least": 4, "near_means_within_angstrom": 0.35}, "Pt–Co": {"least_angstrom": 2.62, "mean_angstrom": 3.12, "film_atoms": 12, "film_atoms_near_the_least": 7, "near_means_within_angstrom": 0.35}, "Pt–Pd": {"least_angstrom": 2.71, "mean_angstrom": 3.21, "film_atoms": 12, "film_atoms_near_the_least": 6, "near_means_within_angstrom": 0.35}, "Sn–O": {"least_angstrom": 2.19, "mean_angstrom": 2.7, "film_atoms": 4, "film_atoms_near_the_least": 2, "near_means_within_angstrom": 0.35}, "Sn–Co": {"least_angstrom": 2.86, "mean_angstrom": 3.22, "film_atoms": 4, "film_atoms_near_the_least": 2, "near_means_within_angstrom": 0.35}, "Sn–Pd": {"least_angstrom": 2.66, "mean_angstrom": 3.14, "film_atoms": 4, "film_atoms_near_the_least": 2, "near_means_within_angstrom": 0.35}}, "in_the_top_angstrom_of_a_cell_of_the_bare_face": "2 O, 1 Co and 1 Pd", "area_angstrom2": 103.4, "film_principal_strains": [-0.0076, -0.0643], "angle_as_laid_between_film_shortest_in_plane_bond_and_face_shortest_repeat_degrees": 0.0, "k_mesh": [5, 2, 1], "crystals": ["PdCoO₂ is indexed in R-3m, with a = 2.814 Å, c = 17.721 Å, as DFT relaxed it. It started from the Materials Project's entry mp-18919, which PET-MAD relaxed first.", "Pt₃Sn is indexed in Pm-3m, with a = 4.010 Å, as DFT relaxed it. It started from the Crystallography Open Database's entry 1523555, which PET-MAD relaxed first."], "structure_relaxed_by_PET_MAD": {"cell_angstrom": [[5.627, 0.0, 0.0], [0.0, 18.379, 0.0], [0.0, 0.0, 28.316]], "elements": ["O", "O", "O", "O", "O", "O", "Co", "Co", "Co", "Co", "Co", "Co", "Pd", "Pd", "Pd", "Pd", "Pd", "Pd", "O", "O", "O", "O", "O", "O", "O", "O", "O", "O", "O", "O", "Co", "Co", "Co", "Co", "Co", "Co", "Pd", "Pd", "Pd", "Pd", "Pd", "Pd", "O", "O", "O", "O", "O", "O", "O", "O", "O", "O", "O", "O", "Co", "Co", "Co", "Co", "Co", "Co", "Pd", "Pd", "Pd", "Pd", "Pd", "Pd", "O", "O", "O", "O", "O", "O", "O", "O", "O", "O", "O", "O", "Co", "Co", "Co", "Co", "Co", "Co", "Pd", "Pd", "Pd", "Pd", "Pd", "Pd", "O", "O", "O", "O", "O", "O", "Pt", "Pt", "Pt", "Pt", "Pt", "Pt", "Pt", "Pt", "Pt", "Pt", "Pt", "Pt", "Sn", "Sn", "Sn", "Sn", "Pt", "Pt", "Pt", "Pt", "Pt", "Pt", "Pt", "Pt", "Pt", "Pt", "Pt", "Pt", "Sn", "Sn", "Sn", "Sn", "Pt", "Pt", "Pt", "Pt", "Pt", "Pt", "Pt", "Pt", "Pt", "Pt", "Pt", "Pt", "Sn", "Sn", "Sn", "Sn", "Pt", "Pt", "Pt", "Pt", "Pt", "Pt", "Pt", "Pt", "Pt", "Pt", "Pt", "Pt", "Sn", "Sn", "Sn", "Sn"], "positions_angstrom": [[5.627, 3.186, 5.5], [5.627, 9.313, 5.5], [5.627, 15.439, 5.5], [2.814, 3.186, 5.5], [2.814, 9.313, 5.5], [2.814, 15.439, 5.5], [1.406, 4.24, 6.032], [1.406, 10.366, 6.032], [1.406, 16.492, 6.032], [4.22, 4.24, 6.032], [4.22, 10.366, 6.032], [4.22, 16.492, 6.032], [5.627, 1.305, 6.061], [5.627, 7.431, 6.061], [5.627, 13.557, 6.061], [2.813, 1.305, 6.061], [2.813, 7.431, 6.061], [2.813, 13.557, 6.061], [5.627, 5.458, 6.496], [5.627, 11.585, 6.496], [5.627, 17.711, 6.496], [2.813, 5.458, 6.496], [2.813, 11.585, 6.496], [2.813, 17.711, 6.496], [1.407, 3.857, 7.834], [1.407, 9.984, 7.834], [1.407, 16.11, 7.834], [4.22, 3.857, 7.834], [4.22, 9.984, 7.834], [4.22, 16.11, 7.834], [5.627, 5.002, 8.335], [5.627, 11.128, 8.335], [5.627, 17.255, 8.335], [2.814, 5.002, 8.335], [2.814, 11.128, 8.335], [2.814, 17.255, 8.335], [1.406, 1.936, 8.358], [1.406, 8.062, 8.358], [1.406, 14.188, 8.358], [4.22, 1.936, 8.358], [4.22, 8.062, 8.358], [4.22, 14.188, 8.358], [1.407, 0.016, 8.875], [1.407, 6.143, 8.875], [1.407, 12.269, 8.875], [4.22, 0.016, 8.875], [4.22, 6.143, 8.875], [4.22, 12.269, 8.875], [0.035, 4.525, 10.159], [-0.055, 10.647, 10.18], [0.022, 16.776, 10.185], [2.85, 4.524, 10.159], [2.758, 10.644, 10.178], [2.834, 16.775, 10.184], [1.449, 5.671, 10.679], [1.332, 11.77, 10.735], [1.439, 17.917, 10.734], [4.262, 5.666, 10.685], [4.148, 11.775, 10.726], [4.251, 17.918, 10.733], [5.663, 2.592, 10.687], [5.627, 8.73, 10.721], [5.597, 14.84, 10.705], [2.857, 2.591, 10.686], [2.813, 8.728, 10.726], [2.77, 14.837, 10.692], [5.665, 0.678, 11.253], [5.674, 6.809, 11.231], [5.547, 12.912, 11.271], [2.852, 0.676, 11.256], [2.862, 6.805, 11.239], [2.725, 12.91, 11.251], [1.499, 5.177, 12.455], [1.255, 11.266, 12.606], [1.477, 17.465, 12.596], [4.311, 5.166, 12.47], [4.061, 11.274, 12.567], [4.288, 17.463, 12.596], [5.721, 0.251, 13.134], [5.731, 6.232, 13.053], [5.429, 12.418, 13.13], [2.904, 0.253, 13.142], [2.907, 6.241, 13.062], [2.637, 12.453, 13.103], [1.488, 3.294, 12.956], [1.404, 9.296, 13.144], [1.323, 15.515, 13.048], [4.31, 3.267, 13.0], [4.219, 9.319, 13.116], [4.134, 15.511, 13.005], [1.504, 1.404, 13.577], [1.51, 7.315, 13.638], [1.184, 13.571, 13.608], [4.323, 1.374, 13.574], [4.326, 7.334, 13.623], [4.01, 13.584, 13.575], [6.04, 9.112, 15.744], [3.079, 22.852, 15.264], [5.977, 18.238, 15.732], [3.388, 13.664, 15.728], [4.873, 11.444, 15.526], [1.821, 25.212, 15.693], [4.637, 20.625, 15.727], [1.994, 16.029, 15.636], [3.26, 9.245, 15.725], [5.9, 23.032, 15.234], [3.192, 18.368, 15.756], [6.222, 13.826, 15.767], [1.888, 11.423, 15.702], [4.543, 25.227, 15.725], [1.724, 20.612, 15.657], [4.691, 16.026, 15.549], [3.298, 10.686, 18.146], [6.06, 24.427, 18.082], [3.271, 19.881, 18.173], [6.103, 15.269, 18.123], [1.941, 12.983, 18.102], [4.689, 8.379, 18.123], [1.874, 22.165, 18.033], [4.689, 17.575, 18.154], [6.112, 10.7, 18.146], [3.229, 24.472, 18.053], [6.085, 19.892, 18.13], [3.314, 15.292, 18.08], [4.733, 12.967, 18.026], [1.857, 8.388, 18.054], [4.658, 22.194, 17.87], [1.87, 17.57, 18.066], [6.09, 12.262, 20.501], [3.277, 26.046, 20.501], [6.09, 21.451, 20.501], [3.277, 16.856, 20.501], [1.87, 9.964, 20.501], [4.684, 23.748, 20.501], [1.87, 19.154, 20.501], [4.684, 14.559, 20.501], [3.277, 12.262, 20.501], [6.09, 26.046, 20.501], [3.277, 21.451, 20.501], [6.09, 16.856, 20.501], [4.684, 9.964, 20.501], [1.87, 23.748, 20.501], [4.684, 19.154, 20.501], [1.87, 14.559, 20.501], [6.09, 9.198, 22.816], [3.277, 22.983, 22.816], [6.09, 18.388, 22.816], [3.277, 13.793, 22.816], [4.684, 11.496, 22.816], [1.87, 25.28, 22.816], [4.684, 20.685, 22.816], [1.87, 16.09, 22.816], [3.277, 9.198, 22.816], [6.09, 22.983, 22.816], [3.277, 18.388, 22.816], [6.09, 13.793, 22.816], [1.87, 11.496, 22.816], [4.684, 25.28, 22.816], [1.87, 20.685, 22.816], [4.684, 16.09, 22.816]]}, "structure_relaxed_by_DFT": {"cell_angstrom": [[5.627, 0.0, 0.0], [0.0, 18.379, 0.0], [0.0, 0.0, 28.316]], "elements": ["O", "O", "O", "O", "O", "O", "Co", "Co", "Co", "Co", "Co", "Co", "Pd", "Pd", "Pd", "Pd", "Pd", "Pd", "O", "O", "O", "O", "O", "O", "O", "O", "O", "O", "O", "O", "Co", "Co", "Co", "Co", "Co", "Co", "Pd", "Pd", "Pd", "Pd", "Pd", "Pd", "O", "O", "O", "O", "O", "O", "O", "O", "O", "O", "O", "O", "Co", "Co", "Co", "Co", "Co", "Co", "Pd", "Pd", "Pd", "Pd", "Pd", "Pd", "O", "O", "O", "O", "O", "O", "O", "O", "O", "O", "O", "O", "Co", "Co", "Co", "Co", "Co", "Co", "Pd", "Pd", "Pd", "Pd", "Pd", "Pd", "O", "O", "O", "O", "O", "O", "Pt", "Pt", "Pt", "Pt", "Pt", "Pt", "Pt", "Pt", "Pt", "Pt", "Pt", "Pt", "Sn", "Sn", "Sn", "Sn", "Pt", "Pt", "Pt", "Pt", "Pt", "Pt", "Pt", "Pt", "Pt", "Pt", "Pt", "Pt", "Sn", "Sn", "Sn", "Sn", "Pt", "Pt", "Pt", "Pt", "Pt", "Pt", "Pt", "Pt", "Pt", "Pt", "Pt", "Pt", "Sn", "Sn", "Sn", "Sn", "Pt", "Pt", "Pt", "Pt", "Pt", "Pt", "Pt", "Pt", "Pt", "Pt", "Pt", "Pt", "Sn", "Sn", "Sn", "Sn"], "positions_angstrom": [[5.627, 3.186, 5.5], [5.627, 9.313, 5.5], [5.627, 15.439, 5.5], [2.814, 3.186, 5.5], [2.814, 9.313, 5.5], [2.814, 15.439, 5.5], [1.406, 4.24, 6.032], [1.406, 10.366, 6.032], [1.406, 16.492, 6.032], [4.22, 4.24, 6.032], [4.22, 10.366, 6.032], [4.22, 16.492, 6.032], [5.627, 1.305, 6.061], [5.627, 7.431, 6.061], [5.627, 13.557, 6.061], [2.813, 1.305, 6.061], [2.813, 7.431, 6.061], [2.813, 13.557, 6.061], [5.627, 5.458, 6.496], [5.627, 11.585, 6.496], [5.627, 17.711, 6.496], [2.813, 5.458, 6.496], [2.813, 11.585, 6.496], [2.813, 17.711, 6.496], [1.407, 3.857, 7.834], [1.407, 9.984, 7.834], [1.407, 16.11, 7.834], [4.22, 3.857, 7.834], [4.22, 9.984, 7.834], [4.22, 16.11, 7.834], [5.627, 5.002, 8.335], [5.627, 11.128, 8.335], [5.627, 17.255, 8.335], [2.814, 5.002, 8.335], [2.814, 11.128, 8.335], [2.814, 17.255, 8.335], [1.406, 1.936, 8.358], [1.406, 8.062, 8.358], [1.406, 14.188, 8.358], [4.22, 1.936, 8.358], [4.22, 8.062, 8.358], [4.22, 14.188, 8.358], [1.407, 0.016, 8.875], [1.407, 6.143, 8.875], [1.407, 12.269, 8.875], [4.22, 0.016, 8.875], [4.22, 6.143, 8.875], [4.22, 12.269, 8.875], [0.035, 4.513, 10.152], [-0.058, 10.638, 10.178], [0.023, 16.767, 10.18], [2.852, 4.513, 10.152], [2.756, 10.635, 10.179], [2.834, 16.768, 10.178], [1.452, 5.662, 10.664], [1.328, 11.763, 10.73], [1.442, 17.915, 10.725], [4.266, 5.658, 10.671], [4.144, 11.768, 10.723], [4.254, 17.917, 10.721], [5.662, 2.581, 10.67], [5.629, 8.718, 10.708], [5.594, 14.83, 10.694], [2.86, 2.58, 10.669], [2.811, 8.716, 10.709], [2.764, 14.826, 10.679], [5.666, 0.674, 11.234], [5.679, 6.798, 11.213], [5.543, 12.905, 11.255], [2.858, 0.675, 11.236], [2.864, 6.795, 11.214], [2.715, 12.903, 11.25], [1.5, 5.155, 12.424], [1.245, 11.24, 12.591], [1.48, 17.454, 12.564], [4.312, 5.141, 12.438], [4.054, 11.25, 12.559], [4.294, 17.466, 12.566], [5.725, 0.241, 13.114], [5.734, 6.206, 13.029], [5.421, 12.4, 13.121], [2.913, 0.239, 13.128], [2.907, 6.219, 13.027], [2.632, 12.425, 13.1], [1.498, 3.273, 12.89], [1.405, 9.256, 13.109], [1.322, 15.509, 12.995], [4.318, 3.249, 12.948], [4.212, 9.291, 13.062], [4.14, 15.507, 12.962], [1.509, 1.404, 13.516], [1.516, 7.3, 13.604], [1.171, 13.582, 13.575], [4.334, 1.376, 13.568], [4.326, 7.33, 13.547], [4.006, 13.574, 13.534], [6.056, 9.122, 15.711], [3.093, 22.854, 15.213], [5.99, 18.269, 15.717], [3.399, 13.693, 15.629], [4.854, 11.446, 15.508], [1.793, 25.188, 15.65], [4.611, 20.61, 15.69], [1.949, 16.025, 15.585], [3.295, 9.215, 15.686], [5.926, 22.992, 15.166], [3.196, 18.352, 15.724], [6.254, 13.792, 15.721], [1.912, 11.4, 15.674], [4.543, 25.198, 15.664], [1.73, 20.607, 15.605], [4.706, 16.05, 15.504], [3.311, 10.685, 18.114], [6.069, 24.432, 18.066], [3.277, 19.892, 18.13], [6.125, 15.274, 18.068], [1.941, 12.974, 18.058], [4.682, 8.372, 18.1], [1.856, 22.164, 18.003], [4.68, 17.565, 18.126], [6.111, 10.675, 18.143], [3.243, 24.45, 18.038], [6.083, 19.881, 18.104], [3.332, 15.256, 18.006], [4.748, 12.958, 17.975], [1.87, 8.375, 18.014], [4.666, 22.193, 17.825], [1.884, 17.567, 18.037], [6.087, 12.244, 20.476], [3.274, 26.028, 20.476], [6.087, 21.433, 20.476], [3.274, 16.839, 20.476], [1.867, 9.946, 20.476], [4.681, 23.731, 20.476], [1.867, 19.136, 20.476], [4.681, 14.541, 20.476], [3.274, 12.244, 20.476], [6.088, 26.028, 20.476], [3.274, 21.433, 20.476], [6.088, 16.839, 20.476], [4.681, 9.946, 20.476], [1.867, 23.731, 20.476], [4.681, 19.136, 20.476], [1.867, 14.541, 20.476], [6.087, 9.181, 22.79], [3.274, 22.965, 22.79], [6.087, 18.37, 22.79], [3.274, 13.775, 22.79], [4.681, 11.478, 22.791], [1.867, 25.262, 22.791], [4.681, 20.668, 22.791], [1.867, 16.073, 22.791], [3.274, 9.181, 22.791], [6.087, 22.965, 22.791], [3.274, 18.37, 22.791], [6.087, 13.775, 22.791], [1.867, 11.478, 22.791], [4.681, 25.262, 22.791], [1.867, 20.668, 22.791], [4.681, 16.073, 22.791]]}, "run_times": ["search of a film's placings with PET-MAD (160 atoms): 134 s on 16 vCPUs (AMD EPYC).", "r²SCAN+rVV10 relaxation of a slab, 5 runs (64 to 160 atoms): 52 to 831 s each on 16 vCPUs (AMD EPYC)."]}